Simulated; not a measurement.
{"formula": "Cu(O2)F", "space_group": "Pmn2_1", "property": "orbital make-up of the electronic states", "method": {"name": "r²SCAN, with Löwdin's projections of the states", "program": "our DFT code", "known_error": "In our tests on 61 crystals, our DFT code and VASP agreed within 0.05 eV on a centre and 1 point on a share nine times in ten, but another choice of orbitals often changes a share by 10 to 60% of itself, and typically moves a centre by 0.1 eV, or by 0.3 for an early metal's d and 0.7 for a metal's p."}, "notes": ["Our DFT code projects the states on free atoms' orbitals, made orthogonal by Löwdin's method, and our own script averages over energy, so counts and shares are approximate.", "A shell's centre is the mean energy of the middle 80% of its filled states, over all its element's atoms, and its marks are the means around their 10% and 90% points. Its count includes its share of the bonds, so a formally empty shell has one too.", "What a shell has below the lowest energy that is counted, as in the 2s bands of N, O and F, is left out, so its count can be short.", "Energies are from the valence-band top, and states are counted down to −12 eV. A shell may have gaps between its marks, so its centre is a mean and needn't be a level. Weight in a distant band can pull a mark far out, and the centre too.", "The shares of the highest filled and the lowest empty state are means over any states that are degenerate with them. Those within 0.3 eV can differ, since a flatter band nearby can outweigh that state.", "The rest of the states lies in shells that aren't named, such as most elements' outer s, or in no orbital, as between the atoms. Most metals' empty p shells aren't projected on, so their neighbours' counts and shares take in part of that weight.", "The remaining notes are on the crystal's structure and ground state.", "r²SCAN can choose the wrong magnetic order, or give one to a crystal that really has none."], "caution": "The crystal's structure or ground state is in some doubt; see the notes after the results.", "structure": {"cell": {"a": 3.094, "b": 5.77, "c": 4.612}, "sites": [["Cu", "2a", 0, 0.206, 0], ["O", "2a", 0, 0.3977, 0.3384], ["O", "2a", 0, 0.622, 0.3078], ["F", "2a", 0, 0.9854, 0.6762]], "relaxed_in": "r²SCAN", "starting_structure": "a calculated one from the Alexandria database"}, "values": {"filled_shells": {"Cu 3d": {"electrons_per_atom": 9.2, "centre_eV": -2.42, "lower_mark_eV": -5.0, "upper_mark_eV": -1.1}, "O 2p": {"electrons_per_atom": 4.1, "centre_eV": -5.44, "lower_mark_eV": -8.4, "upper_mark_eV": -1.0}, "F 2p": {"electrons_per_atom": 5.7, "centre_eV": -4.75, "lower_mark_eV": -6.2, "upper_mark_eV": -2.1}}, "shares_within_0.3_eV_of_the_valence_band_top_percent": {"O 2p": 52, "Cu 3d": 38, "F 2p": 8, "the rest": 3}, "shares_within_0.3_eV_of_the_conduction_band_bottom_percent": {"O 2p": 55, "Cu 3d": 37, "F 2p": 4, "the rest": 4}, "shares_of_the_highest_filled_state_percent": {"O 2p": 43, "Cu 3d": 41, "F 2p": 14, "the rest": 2}, "shares_of_the_lowest_empty_state_percent": {"O 2p": 61, "Cu 3d": 33, "F 2p": 2, "the rest": 3}}, "ground_state": {"method": "r²SCAN", "program": "our DFT code", "energy_above_hull_meV_per_atom": 138, "magnetic_order": "antiferromagnetic"}, "notes_on_the_results": {"notes": ["The remaining notes are on the crystal's structure and ground state.", "Without a U, the gap in r²SCAN of a compound with moments on an open d shell can be several times too narrow."]}, "run_times": {"this_property": ["Our DFT code, r²SCAN single point with density of states (8 atoms, 350 k-points, 2,160-point k-mesh for the density of states, spin-polarised): 62 s on 16 vCPUs (Intel Xeon)."]}}